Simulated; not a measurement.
{"formula": "PtCuZn6", "space_group": "R-3m", "property": "plasma frequency and Fermi velocity", "method": {"name": "r²SCAN", "program": "The DFT code and BoltzTraP2 26.3.1", "known_error": "In our tests on 28 metals, its plasma frequencies missed the measured ones by 13% in the median and were mostly too high, most of all in the magnets Fe and FeSn, at 1.7 and 2.6 times the measured."}, "notes": ["BoltzTraP2 interpolated the bands from 213 irreducible k-points. The sums over the Fermi surface are at 300 K, without spin–orbit coupling. The plasma frequency is Drude's, unscreened. All electrons are taken to have one mean free path λ, which isn't calculated. Correlations that make electrons heavier are left out."], "structure": {"cell": {"a": 4.254, "c": 20.839}, "sites": [["Pt", "3a", 0, 0, 0], ["Cu", "3b", 0, 0, 0.5], ["Zn", "6c", 0, 0, 0.1276], ["Zn", "6c", 0, 0, 0.2508], ["Zn", "6c", 0, 0, 0.3779]], "relaxed_in": "r²SCAN", "starting_structure": "a calculated one from the Alexandria database"}, "values": {"plasma_frequency_eV": 8.34, "rms_fermi_velocity_1e5_m_per_s": 12.9, "resistivity_times_mean_free_path_1e-16_ohm_m2": 9.21, "lowest_plasma_frequency_eV": 7.93, "highest_plasma_frequency_eV": 8.54, "resistivity_times_mean_free_path_along_best_axis_1e-16_ohm_m2": 8.82, "resistivity_times_mean_free_path_along_worst_axis_1e-16_ohm_m2": 10.1}, "ground_state": {"method": "r²SCAN", "program": "dft", "energy_above_hull_meV_per_atom": 86, "magnetic_order": "none"}, "notes_on_the_results": {"notes": ["The plasma frequency is 8.54 eV in the ab plane and 7.93 along c, with a root mean square of 8.34. On their own k-mesh, these sums have 0.22 states per eV and atom at the Fermi level.", "The resistivity times λ is 8.82 × 10⁻¹⁶ Ω m² in the ab plane and 10.1 along c, with a harmonic mean of 9.21."]}, "run_times": {"this_property": ["r²SCAN single point with band energies (8 atoms, 500 k-points, bands at 98 k-points): 24 s on 4 vCPUs (Intel Xeon).", "r²SCAN single point with band energies, 2 runs (8 atoms, 500 k-points): 6 s (bands at 213 k-points) and 20 s (bands at 320 k-points) on 16 vCPUs.", "BoltzTraP2, band interpolation and Boltzmann transport, 2 runs (8 atoms, 5 bands): 12 s (98 irreducible k-points) and 12 s (213 irreducible k-points) on 4 vCPUs (AMD EPYC).", "Together these used 10 vCPU-minutes."]}}